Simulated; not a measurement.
{"formula": "Ag2ZrS3", "space_group": "C2/m", "property": "electric field gradients and quadrupole couplings", "method": {"name": "r²SCAN", "program": "dft", "known_error": "In our tests on 74 crystals, 83 quadrupole couplings of various elements lay typically 10% from the measured ones, and within 25% four times in five, though small ones can be far off."}, "notes": ["The gradients are for atoms at rest. Vzz is the tensor's principal value of largest size. A coupling is the size of eQVzz/h, for the isotope's tabulated quadrupole moment Q (Stone, IAEA, INDC(NDS)-0833, 2021). A site's number counts its element's sites in the structure's order.", "The remaining notes are on the crystal's structure and ground state.", "r²SCAN puts Cu's and Ag's filled d levels too high, so such a compound's gap is typically 0.6 to 1.1 eV too narrow, and can close."], "caution": "Some of these results are doubtful; see the notes after them.", "structure": {"cell": {"a": 19.239, "b": 3.828, "c": 7.066, "beta": 90.96}, "sites": [["Ag", "4i", 0.0228, 0, 0.3092], ["Ag", "4i", 0.3088, 0, 0.0269], ["Zr", "4i", 0.3458, 0, 0.5637], ["S", "4i", 0.1054, 0, 0.6354], ["S", "4i", 0.2364, 0, 0.3055], ["S", "4i", 0.4174, 0, 0.8519]], "relaxed_in": "r²SCAN", "starting_structure": "a calculated one from the Open Quantum Materials Database"}, "values": {"sites": {"Ag1": {"Vzz_1e21_V_per_m2": 7.96, "asymmetry": 0.66}, "Ag2": {"Vzz_1e21_V_per_m2": -14.8, "asymmetry": 0.14}, "Zr": {"Vzz_1e21_V_per_m2": -4.78, "asymmetry": 0.86, "isotope": "91Zr", "quadrupole_coupling_size_MHz": 20.3, "highest_NQR_line_MHz": 5.5}, "S1": {"Vzz_1e21_V_per_m2": 4.27, "asymmetry": 0.28, "Vzz_axis": "at 20° to its shortest bond (to Ag)", "isotope": "33S", "quadrupole_coupling_size_MHz": 7.17, "highest_NQR_line_MHz": 3.63}, "S2": {"Vzz_1e21_V_per_m2": 4.16, "asymmetry": 0.7, "Vzz_axis": "towards a neighbouring Ag", "isotope": "33S", "quadrupole_coupling_size_MHz": 6.99, "highest_NQR_line_MHz": 3.77}, "S3": {"Vzz_1e21_V_per_m2": 7.14, "asymmetry": 0.97, "isotope": "33S", "quadrupole_coupling_size_MHz": 12.0, "highest_NQR_line_MHz": 6.87}}}, "ground_state": {"method": "r²SCAN", "program": "dft", "energy_above_hull_meV_per_atom": 29, "magnetic_order": "none"}, "notes_on_the_results": {"notes": ["By Löwdin's projections, S1's p orbital along the axis of Vzz holds 1.57 electrons, and the two across it 1.61 each on average; S2's p orbital along the axis of Vzz holds 1.57 electrons, and the two across it 1.63 each on average; S3's p orbital along the axis of Vzz holds 1.54 electrons, and the two across it 1.63 each on average. These counts move charge from anions to cations, so they compare only between sites with like neighbours, and to about 0.03 electron. In our tests an imbalance of under 0.2 electron followed the gradient poorly.", "Where the asymmetry is near 1, Vzz's sign and axis say little."]}, "run_times": {"this_property": ["r²SCAN single point with electric field gradients (12 atoms, 144 k-points): 19 s on 4 vCPUs (AMD EPYC).", "r²SCAN single point (12 atoms, 144 k-points): 36 s on 4 vCPUs (AMD EPYC).", "Together these used 3.7 vCPU-minutes."]}}